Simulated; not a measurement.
{"formula": "BaPt6B2", "space_group": "P6/mmm", "property": "electric field gradients and quadrupole couplings", "method": {"name": "r²SCAN", "program": "dft", "known_error": "These runs use's own PAW data, which differ from the ground state's."}, "notes": ["The gradients are for atoms at rest. Vzz is the tensor's principal value of largest size. A coupling is the size of eQVzz/h, for the isotope's tabulated quadrupole moment Q (Stone, IAEA, INDC(NDS)-0833, 2021).", "Spin–orbit coupling is left out, which can move the gradients at and beside Pt. In our tests it moved some heavy elements' by next to nothing, and Bi's in Bi₂Se₃ by over half.", "We haven't compared a gradient at Pt with measurement, so the known error doesn't cover it."], "caution": "Some of these results are doubtful; see the notes after them.", "values": {"sites": {"Ba": {"Vzz_1e21_V_per_m2": 14.0, "asymmetry": 0.0, "isotope": "137Ba", "quadrupole_coupling_size_MHz": 79.7, "highest_NQR_line_MHz": 39.9}, "Pt": {"Vzz_1e21_V_per_m2": 18.8, "asymmetry": 0.37, "Vzz_axis": "at right angles to c"}, "B": {"Vzz_1e21_V_per_m2": -0.18, "asymmetry": 0.0, "isotope": "11B", "quadrupole_coupling_size_MHz": 0.178, "highest_NQR_line_MHz": 0.089}}}, "structure": {"cell": {"a": 5.721, "c": 5.492}, "sites": [["Ba", "1a", 0, 0, 0], ["Pt", "6i", 0.5, 0, 0.2486], ["B", "2d", "1/3", "2/3", 0.5]], "relaxed_in": "r²SCAN", "starting_structure": "a guess, made by putting other elements into another crystal's structure, and relaxing or resizing it with learned potentials"}, "ground_state": {"method": "r²SCAN", "program": "dft", "energy_above_hull_meV_per_atom": 0, "magnetic_order": "none"}, "notes_on_the_results": {"notes": ["By Löwdin's projections in the DFT code, Pt's d orbitals hold 8.92 electrons, and dxy + dx²−y² − (dxz + dyz)/2 − dz² is −0.29, with z along the axis of Vzz. These counts move charge from anions to cations, so they compare only between sites with like neighbours, and to about 0.03 electron. A positive imbalance makes Vzz more positive, but uneven p orbitals, which aren't counted, often outweigh it.", "The gradient at Pt is what is left of large parts that cancel.", "At Ba and B, a coarser mesh of k-points may change the gradient by up to a quarter, or by 0.04 × 10²¹ V/m² where it is small."]}, "run_times": {"this_property": ["r²SCAN single point with electric field gradients (9 atoms, 2,940 k-points): 70 s on 4 vCPUs (Intel Xeon).", "r²SCAN single point with electric field gradients on a coarser k-mesh as a check (9 atoms, 1,452 k-points): 21 s on 4 vCPUs (Intel Xeon).", "r²SCAN single point (9 atoms, 9×9×9 k-mesh): 17 s on 4 vCPUs (AMD EPYC).", "Together these used 7.2 vCPU-minutes."]}}